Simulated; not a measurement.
{"formula": "Y8ZnAl2", "space_group": "C2/m", "property": "electric field gradients and quadrupole couplings", "method": {"name": "r²SCAN", "program": "dft", "known_error": "In our tests on 74 crystals, none a known magnet or with a U, 83 quadrupole couplings lay typically 10% from the measured ones, but small ones can be far off, and in four salts with nearly degenerate d orbitals Fe's Mössbauer splittings were mostly 1.6 to 3 times too large."}, "notes": ["The gradients are for atoms at rest. Vzz is the tensor's principal value of largest size. A coupling is the size of eQVzz/h, for the isotope's tabulated quadrupole moment Q (Stone, IAEA, INDC(NDS)-0833, 2021). A site's number counts its element's sites in the structure's order.", "The gradients are those of the magnetic state, whose order, uneven filling of the orbitals or slight distortion can give a site a gradient or an asymmetry that the structure's symmetry forbids. Where it makes a site's atoms differ, the largest is given. An NQR line leaves out the hyperfine field of that order, which would split it."], "caution": "Some of these results are doubtful; see the notes after them.", "values": {"sites": {"Y1": {"Vzz_1e21_V_per_m2": 2.88, "asymmetry": 0.8}, "Y2": {"Vzz_1e21_V_per_m2": -5.61, "asymmetry": 0.22}, "Y3": {"Vzz_1e21_V_per_m2": -3.63, "asymmetry": 0.14}, "Y4": {"Vzz_1e21_V_per_m2": 2.72, "asymmetry": 0.44}, "Zn": {"Vzz_1e21_V_per_m2": 1.1, "asymmetry": 0.38, "isotope": "67Zn", "quadrupole_coupling_size_MHz": 3.25, "highest_NQR_line_MHz": 0.95}, "Al": {"Vzz_1e21_V_per_m2": 1.05, "asymmetry": 0.9, "Vzz_axis": "at 50° to its shortest bond (to Y)", "isotope": "27Al", "quadrupole_coupling_size_MHz": 3.73, "highest_NQR_line_MHz": 1.0}}}, "structure": {"cell": {"a": 18.628, "b": 5.073, "c": 6.745, "beta": 104.91}, "sites": [["Y", "4i", 0.0928, 0, 0.4612], ["Y", "4i", 0.1561, 0, 0.9729], ["Y", "4i", 0.2924, 0, 0.6944], ["Y", "4i", 0.4778, 0, 0.22], ["Zn", "2a", 0, 0, 0], ["Al", "4i", 0.3154, 0, 0.2586]], "relaxed_in": "r²SCAN", "starting_structure": "a calculated one from the Alexandria database"}, "ground_state": {"method": "r²SCAN", "program": "dft", "energy_above_hull_meV_per_atom": 51, "magnetic_order": "ferromagnetic", "kind_of_order_is_decided_in_this_method": false}, "notes_on_the_results": {"notes": ["By Löwdin's projections, Al's p orbital along the axis of Vzz holds 0.87 electrons, and the two across it 0.92 each on average. These counts move charge from anions to cations, so they compare only between sites with like neighbours, and to about 0.03 electron. In our tests an imbalance of under 0.2 electron followed the gradient poorly.", "At Y1, Y2, Y3, Y4 and Zn, a coarser mesh of k-points may change the gradient by up to a quarter, or by 0.04 × 10²¹ V/m² where it is small.", "Where the asymmetry is near 1, Vzz's sign and axis say little.", "The remaining notes are on the crystal's structure and ground state.", "The magnetic order is undecided, since the lowest states are too close to rank with confidence. DFT often gives a metal weak moments that the real one lacks, so this one's may not be real."]}, "run_times": {"this_property": ["r²SCAN single point with electric field gradients, 2 runs (11 atoms, spin-polarised): 63 s (336 k-points) and 1.7 min (756 k-points) on 16 vCPUs (AMD EPYC).", "r²SCAN single point (11 atoms, 336 k-points, spin-polarised): 71 s on 16 vCPUs (AMD EPYC).", "Together these used 63 vCPU-minutes."]}}